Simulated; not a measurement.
{"formula": "BaZn3V2O8(OH)2", "space_group": "R-3m", "property": "infrared spectrum", "method": {"name": "r²SCAN, from the harmonic vibrations at Γ and the Born charges", "program": "dft", "known_error": "In our tests of r²SCAN on 200 measured infrared and Raman lines of 41 crystals, half of the frequencies were within 1.6% and nine in ten within 7%, soft ones worst, but no intensity was compared with a measurement."}, "notes": ["By symmetry, the optical modes are 6A1g + 7Eg, seen in Raman spectra alone; 8A2u + 10Eu, seen in infrared spectra alone; and 2A1u + A2g, seen in neither.", "Only a few kinds of bond are examined in naming a mode's motion, so it may also stretch others.", "The lines are at their harmonic, transverse frequencies, and a negative one is imaginary. Stability away from Γ wasn't calculated. Intensities are areas, averaged over directions and for a mole of the formula as it's written. A relative one has the largest as 100, and is null where symmetry forbids the line. Brackets give the direction of the field that is absorbed. Only the main shares of the kinetic energy are given.", "The remaining notes are on the crystal's structure and ground state.", "In our tests on thirteen oxides of pentavalent V, the gap in r²SCAN was from 13% narrower than the measured one to 30% wider, and more often wider."], "caution": "Some of these results are doubtful; see the notes after them.", "structure": {"cell": {"a": 5.941, "c": 20.941}, "sites": [["Ba", "3a", 0, 0, 0], ["Zn", "9d", 0.5, 0, 0.5], ["V", "6c", 0, 0, 0.4121], ["O", "6c", 0, 0, 0.2102], ["O", "6c", 0, 0, 0.3326], ["O", "18h", 0.1607, 0.8393, 0.562], ["H", "6c", 0, 0, 0.2577]], "relaxed_in": "r²SCAN", "starting_structure": "a measured one from the Crystallography Open Database"}, "values": {"infrared_active_lines": 18, "strongest_line_cm-1": 3031, "its_intensity_km_per_mol": 8917, "total_intensity_km_per_mol": 20291, "highest_polar_longitudinal_frequency_cm-1": 3123, "lines": [{"frequency_cm-1": -21, "symmetry": "Eu (⊥ c)", "relative_intensity": 2, "raman_active": false, "kinetic_energy": "Ba 51%, O 29%, Zn 16%"}, {"frequency_cm-1": 53, "symmetry": "A1u", "relative_intensity": null, "raman_active": false, "kinetic_energy": "Zn 99%"}, {"frequency_cm-1": 84, "symmetry": "Eu (⊥ c)", "relative_intensity": 0, "raman_active": false, "kinetic_energy": "Zn 81%, Ba 18%"}, {"frequency_cm-1": 115, "symmetry": "A2u (∥ c)", "relative_intensity": 2, "raman_active": false, "kinetic_energy": "Ba 72%"}, {"frequency_cm-1": 118, "symmetry": "Eg", "relative_intensity": null, "raman_active": true, "kinetic_energy": "O 68%, V 32%"}, {"frequency_cm-1": 134, "symmetry": "Eu (⊥ c)", "relative_intensity": 2, "raman_active": false, "kinetic_energy": "O 55%, Zn 37%"}, {"frequency_cm-1": 162, "symmetry": "Eu (⊥ c)", "relative_intensity": 7, "raman_active": false, "kinetic_energy": "Zn 88%"}, {"frequency_cm-1": 170, "symmetry": "Eg", "relative_intensity": null, "raman_active": true, "kinetic_energy": "O 86%"}, {"frequency_cm-1": 174, "symmetry": "A1g", "relative_intensity": null, "raman_active": true, "kinetic_energy": "V 54%, O 45%"}, {"frequency_cm-1": 187, "symmetry": "Eu (⊥ c)", "relative_intensity": 8, "raman_active": false, "kinetic_energy": "O 59%, Zn 19%, V 19%"}, {"frequency_cm-1": 192, "symmetry": "A2u (∥ c)", "relative_intensity": 6, "raman_active": false, "kinetic_energy": "Zn 59%, V 21%, O 17%"}, {"frequency_cm-1": 221, "symmetry": "A2g", "relative_intensity": null, "raman_active": false, "kinetic_energy": "O 100%"}, {"frequency_cm-1": 256, "symmetry": "A1u", "relative_intensity": null, "raman_active": false, "kinetic_energy": "O 99%"}, {"frequency_cm-1": 260, "symmetry": "A2u (∥ c)", "relative_intensity": 0, "raman_active": false, "kinetic_energy": "Zn 71%, O 25%"}, {"frequency_cm-1": 318, "symmetry": "Eg", "relative_intensity": null, "raman_active": true, "kinetic_energy": "O 98%"}, {"frequency_cm-1": 350, "symmetry": "A2u (∥ c)", "relative_intensity": 2, "raman_active": false, "kinetic_energy": "O 76%, V 16%"}, {"frequency_cm-1": 358, "symmetry": "Eg", "relative_intensity": null, "raman_active": true, "kinetic_energy": "O 89%"}, {"frequency_cm-1": 362, "symmetry": "Eu (⊥ c)", "relative_intensity": 2, "raman_active": false, "kinetic_energy": "O 93%"}, {"frequency_cm-1": 371, "symmetry": "Eu (⊥ c)", "relative_intensity": 0, "raman_active": false, "kinetic_energy": "O 82%, V 18%"}, {"frequency_cm-1": 409, "symmetry": "A1g", "relative_intensity": null, "raman_active": true, "kinetic_energy": "O 94%"}, {"frequency_cm-1": 481, "symmetry": "A1g", "relative_intensity": null, "raman_active": true, "kinetic_energy": "O 89%", "motion": "shifts OH groups"}, {"frequency_cm-1": 483, "symmetry": "Eg", "relative_intensity": null, "raman_active": true, "kinetic_energy": "O 90%", "motion": "shifts OH groups"}, {"frequency_cm-1": 523, "symmetry": "Eu (⊥ c)", "relative_intensity": 7, "raman_active": false, "kinetic_energy": "O 76%, Zn 19%", "motion": "shifts OH groups"}, {"frequency_cm-1": 555, "symmetry": "A2u (∥ c)", "relative_intensity": 2, "raman_active": false, "kinetic_energy": "O 67%, Zn 24%", "motion": "shifts OH groups"}, {"frequency_cm-1": 734, "symmetry": "Eg", "relative_intensity": null, "raman_active": true, "kinetic_energy": "O 64%, V 36%", "motion": "stretches V–O"}, {"frequency_cm-1": 737, "symmetry": "Eu (⊥ c)", "relative_intensity": 52, "raman_active": false, "kinetic_energy": "O 61%, V 38%", "motion": "stretches V–O"}, {"frequency_cm-1": 787, "symmetry": "A2u (∥ c)", "relative_intensity": 13, "raman_active": false, "kinetic_energy": "O 86%", "motion": "stretches V–O"}, {"frequency_cm-1": 811, "symmetry": "A1g", "relative_intensity": null, "raman_active": true, "kinetic_energy": "O 89%", "motion": "stretches V–O"}, {"frequency_cm-1": 908, "symmetry": "A2u (∥ c)", "relative_intensity": 18, "raman_active": false, "kinetic_energy": "O 82%, V 17%", "motion": "stretches V–O"}, {"frequency_cm-1": 908, "symmetry": "A1g", "relative_intensity": null, "raman_active": true, "kinetic_energy": "O 76%, V 24%", "motion": "stretches V–O"}, {"frequency_cm-1": 1020, "symmetry": "Eg", "relative_intensity": null, "raman_active": true, "kinetic_energy": "H 95%", "motion": "turns OH groups"}, {"frequency_cm-1": 1020, "symmetry": "Eu (⊥ c)", "relative_intensity": 6, "raman_active": false, "kinetic_energy": "H 95%", "motion": "turns OH groups"}, {"frequency_cm-1": 3031, "symmetry": "A2u (∥ c)", "relative_intensity": 100, "raman_active": false, "kinetic_energy": "H 93%", "motion": "stretches O–H"}, {"frequency_cm-1": 3033, "symmetry": "A1g", "relative_intensity": null, "raman_active": true, "kinetic_energy": "H 93%", "motion": "stretches O–H"}]}, "ground_state": {"method": "r²SCAN", "program": "dft", "energy_above_hull_meV_per_atom": 0, "magnetic_order": "none"}, "notes_on_the_results": {"notes": ["The Born charges, as means over directions and each element's atoms, are 2.81 for Ba, 2.49 for Zn, 3.55 for V, −1.92 for O and 0.88 for H. A line's dipole needn't follow from the mean Born charges, since their principal values run from 1.95 to 3.11 for Zn, from −3.64 to −0.82 for O and from 0.27 to 2.12 for H.", "The lowest vibration at Γ, at 21i cm⁻¹, is too near zero to tell whether the crystal would distort.", "A proton lies in a short hydrogen bond, which harmonic vibrations describe poorly."]}, "run_times": {"this_property": ["r²SCAN DFPT Γ-point phonons, permittivity and Born charges with their ground state (18 atoms, 50 k-points, further k-points of its own for the field's response): 32 s on 16 vCPUs (AMD EPYC)."]}}